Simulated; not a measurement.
{"formula": "LuMn4Al8", "space_group": "I4/mmm", "property": "magnetic ground state among collinear orders", "method": {"name": "r²SCAN", "program": "dft", "known_error": "On metals of V to Ni other than oxides and halides in our tests, it told rightly whether a magnet has a net moment or is an antiferromagnet in 82 of 96, made strong magnets' net moments 14% too large on average, and gave moments to 13 of 22 that have no magnetic order. Its competing phases and elements may have used one too. Put on one zero, their energies agreed within 0.13 meV per atom in nine of ten, but about one magnetic run in fifty ended in another state."}, "notes": ["The moments are spins alone, and a site's is that within a sphere whose radius is about 0.4 of its atom's shortest bond.", "r²SCAN can give a metal moments that are too large, or that the real one lacks, and can choose the wrong order."], "caution": "Some of these results are doubtful; see the notes after them.", "structure": {"cell": {"a": 8.835, "c": 5.066}, "sites": [["Lu", "2a", 0, 0, 0], ["Mn", "8f", 0.25, 0.25, 0.25], ["Al", "8i", 0.3405, 0, 0], ["Al", "8j", 0.2804, 0.5, 0]], "relaxed_in": "r²SCAN", "starting_structure": "a calculated one from the Materials Project"}, "values": {"magnetic_order": "antiferromagnetic", "kind_of_order_is_decided_in_this_method": true, "net_moment_μB_per_formula_unit": 0.0, "site_moments_μB": {"Mn": [2.67, -2.67]}, "list_of_orders": [{"order": "the ground state's order (spins opposed in all of the Mn–Mn pairs at 2.60 Å and all at 4.38 Å)", "energy_meV_per_magnetic_atom": -3.1}, {"order": "parallel spins", "energy_meV_per_magnetic_atom": 0}, {"order": "spins opposed in half of the Mn–Mn pairs at 2.60 Å and half at 4.38 Å", "energy_meV_per_magnetic_atom": 17.2}, {"order": "spins opposed in none of the Mn–Mn pairs at 2.60 Å and 1/4 at 4.38 Å", "energy_meV_per_magnetic_atom": 36}]}, "ground_state": {"method": "r²SCAN", "program": "dft", "energy_above_hull_meV_per_atom": 0}, "notes_on_the_results": {"notes": ["By their coarse meshes of k-points, the list's energies can be several meV off.", "Spins are opposed in all of the Mn–Mn pairs at 2.53 Å. The spins form alternating (111) layers, 2.0 Å apart.", "This is the lowest state found from 12 collinear starts. The list's distances and energies, per Mn, are from rougher runs with fewer k-points, on the structure relaxed from parallel spins. With the two compared states relaxed and with the full k-points, this state lies 31 meV per Mn below parallel spins. The list leaves out further states, from +58 up.", "By our own fit to the orders' energies, the couplings compete. So a non-collinear order, which this search leaves out, may be lower.", "This order ends lower than in the list, after a relaxation that strains the crystal by up to 2.5%."]}}